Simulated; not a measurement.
{"formula": "Sc2ZnAl2", "space_group": "P4/mbm", "property": "plasma frequency and Fermi velocity", "method": {"name": "r²SCAN", "program": "The DFT code and BoltzTraP2 26.3.1", "known_error": "In our tests on 28 metals, its plasma frequencies missed the measured ones by 13% in the median and were mostly too high, most of all in the magnets Fe and FeSn, at 1.7 and 2.6 times the measured."}, "notes": ["BoltzTraP2 interpolated the bands from 696 irreducible k-points. The sums over the Fermi surface are at 300 K, without spin–orbit coupling. The plasma frequency is Drude's, unscreened. All electrons are taken to have one mean free path λ, which isn't calculated. Correlations that make electrons heavier are left out."], "values": {"plasma_frequency_eV": 3.0, "rms_fermi_velocity_1e5_m_per_s": 4.04, "resistivity_times_mean_free_path_1e-16_ohm_m2": 24.3, "lowest_plasma_frequency_eV": 2.88, "highest_plasma_frequency_eV": 3.22, "resistivity_times_mean_free_path_along_best_axis_1e-16_ohm_m2": 19.5, "resistivity_times_mean_free_path_along_worst_axis_1e-16_ohm_m2": 27.8}, "structure": {"cell": {"a": 6.563, "c": 4.417}, "sites": [["Sc", "4g", 0.1666, 0.6666, 0], ["Zn", "2b", 0, 0, 0.5], ["Al", "4h", 0.3615, 0.8615, 0.5]], "relaxed_in": "r²SCAN", "starting_structure": "a calculated one from the Alexandria database"}, "ground_state": {"method": "r²SCAN", "program": "dft", "energy_above_hull_meV_per_atom": 63, "magnetic_order": "none"}, "notes_on_the_results": {"notes": ["The plasma frequency is 2.88 eV in the ab plane and 3.22 along c, with a root mean square of 3.00. On their own k-mesh, these sums have 0.40 states per eV and atom at the Fermi level.", "The resistivity times λ is 27.8 × 10⁻¹⁶ Ω m² in the ab plane and 19.5 along c, with a harmonic mean of 24.3."]}, "run_times": {"this_property": ["r²SCAN single point with band energies (10 atoms, 216 k-points, bands at 48 k-points): 16 s on 4 vCPUs (Intel Xeon).", "r²SCAN single point with band energies, 6 runs (10 atoms, 216 k-points): from 6 s (bands at 117 k-points) to 31 s (bands at 696 k-points) on 16 vCPUs (Intel Xeon), summing to 94 s.", "BoltzTraP2, band interpolation and Boltzmann transport, 4 runs (10 atoms, 8 bands): from 4 s (48 irreducible k-points) to 8 s (696 irreducible k-points) on 4 vCPUs (AMD EPYC), summing to 25 s.", "Together these used 28 vCPU-minutes."]}}